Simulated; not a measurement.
{"formula": "C20H20N4", "space_group": "P-1", "property": "band gap", "method": {"name": "HSE06, without phonons or spin–orbit coupling, but for the values that name the coupling", "program": "dft", "known_error": ""}, "notes": ["Coordinates of k are in the reciprocal axes of the conventional cell."], "values": {"band_gap_eV": 3.86, "gap_type": "direct", "valence_top_at": "zone-boundary point k = (0.5, 0.5, 0.5)", "conduction_bottom_at": "zone-boundary point k = (0.5, 0.5, 0.5)", "least_direct_gap_eV": 3.86, "band_gap_with_spin_orbit_eV": 3.86}, "structure": {"cell": {"a": 6.458, "b": 8.005, "c": 8.555, "alpha": 82.53, "beta": 69.73, "gamma": 72.8}, "sites": [["C", "2i", 0.0019, 0.172, 0.0153], ["C", "2i", 0.1972, 0.0155, 0.0265], ["C", "2i", 0.2749, 0.8343, 0.3738], ["C", "2i", 0.2917, 0.7102, 0.1092], ["C", "2i", 0.3013, 0.3987, 0.6412], ["C", "2i", 0.3162, 0.2837, 0.3874], ["C", "2i", 0.3705, 0.8366, 0.4955], ["C", "2i", 0.3895, 0.7186, 0.2431], ["C", "2i", 0.3988, 0.3972, 0.762], ["C", "2i", 0.4167, 0.2804, 0.5119], ["H", "2i", 0.0678, 0.2855, 0.9656], ["H", "2i", 0.1204, 0.7975, 0.8577], ["H", "2i", 0.1109, 0.9243, 0.3776], ["H", "2i", 0.138, 0.4906, 0.6459], ["H", "2i", 0.2214, 0.5963, 0.1385], ["H", "2i", 0.2794, 0.0449, 0.1075], ["H", "2i", 0.2823, 0.9279, 0.5961], ["H", "2i", 0.3261, 0.9899, 0.9009], ["H", "2i", 0.3089, 0.4876, 0.8632], ["H", "2i", 0.4347, 0.6832, -0.0098], ["N", "2i", 0.1104, 0.8628, 0.0936], ["N", "2i", 0.2313, 0.2906, 0.2867]], "relaxed_in": "r²SCAN+rVV10", "starting_structure": "a measured one from the Crystallography Open Database"}, "ground_state": {"method": "r²SCAN+rVV10", "program": "dft", "energy_above_hull_meV_per_atom": 202, "band_gap_eV": 2.87, "magnetic_order": "none"}, "notes_on_the_results": {"notes": ["Spin–orbit coupling doesn't change the gap in r²SCAN on this structure, and so is taken not to change HSE06's."]}, "run_times": {"this_property": ["HSE06 single point with band energies (44 atoms, 32 k-points, bands at 4 k-points): 20 s on 32 vCPUs (AMD EPYC).", "r²SCAN single point, 2 runs (44 atoms): 6 s (32 k-points) and 18 s (120 k-points) on 16 vCPUs (AMD EPYC).", "r²SCAN single point with band energies, 2 runs (44 atoms, 32 k-points): 9 s (bands at 24 k-points) and 24 s (bands at 132 k-points) on 16 vCPUs (AMD EPYC).", "r²SCAN+SOC single point with band energies (44 atoms, 32 k-points, with a search for the band edges over many further k-points): 14 s on 16 vCPUs (AMD EPYC).", "Together these used 30 vCPU-minutes.", "Of these, the runs added for a study of the band edges with spin–orbit coupling (methods run: r²SCAN, r²SCAN+SOC) used 19 vCPU-minutes.", "A calculation may also rest on runs that weren't added for it."]}}